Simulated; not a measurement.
{"formula": "VH2", "space_group": "I4/mmm", "property": "electric field gradients and quadrupole couplings", "method": {"name": "r²SCAN", "program": "dft", "known_error": "In our tests on 74 crystals, none a known magnet or with a U, 83 quadrupole couplings lay typically 10% from the measured ones, but small ones can be far off, and in four salts with nearly degenerate d orbitals Fe's Mössbauer splittings were mostly 1.6 to 3 times too large."}, "notes": ["The gradients are for atoms at rest. Vzz is the tensor's principal value of largest size. A coupling is the size of eQVzz/h, for the isotope's tabulated quadrupole moment Q (Stone, IAEA, INDC(NDS)-0833, 2021).", "The gradients are those of the magnetic state, whose order, uneven filling of the orbitals or slight distortion can give a site a gradient or an asymmetry that the structure's symmetry forbids. Where it makes a site's atoms differ, the largest is given. An NQR line leaves out the hyperfine field of that order, which would split it.", "Our tests had no ²H."], "caution": "Some of these results are doubtful; see the notes after them.", "structure": {"cell": {"a": 3.087, "c": 4.155}, "sites": [["V", "2a", 0, 0, 0], ["H", "4d", 0, 0.5, 0.25]], "relaxed_in": "r²SCAN", "starting_structure": "a measured one from the Crystallography Open Database"}, "values": {"sites": {"V": {"Vzz_1e21_V_per_m2": -0.63, "asymmetry": 0.0, "Vzz_axis": "along c", "isotope": "51V", "quadrupole_coupling_size_MHz": 0.791, "highest_NQR_line_MHz": 0.169}, "H": {"Vzz_1e21_V_per_m2": 0.04, "asymmetry": 0.0, "isotope": "2H", "quadrupole_coupling_size_MHz": 0.0028, "highest_NQR_line_MHz": 0.0021}}}, "ground_state": {"method": "r²SCAN", "program": "dft", "energy_above_hull_meV_per_atom": 0, "magnetic_order": "antiferromagnetic"}, "notes_on_the_results": {"notes": ["At V, a coarser mesh of k-points changes the gradient by 8%.", "By Löwdin's projections, V's d orbitals hold 4.02 electrons, and dxy + dx²−y² − (dxz + dyz)/2 − dz² is 0.00, with z along the axis of Vzz. These counts move charge from anions to cations, so they compare only between sites with like neighbours, and to about 0.03 electron. A positive imbalance makes Vzz more positive, but uneven p orbitals, which aren't counted, often outweigh it.", "At H, a coarser mesh of k-points may change the gradient by up to a quarter, or by 0.04 × 10²¹ V/m² where it is small.", "The remaining notes are on the crystal's structure and ground state.", "The crystal's relaxation began in space group Fm-3m with 3 atoms in the primitive cell, and didn't keep that symmetry.", "Only some starts reach its moments, and DFT often gives such a metal moments that the real one lacks, so this one's may not be real."]}, "run_times": {"this_property": ["r²SCAN single point with electric field gradients (6 atoms, 9,464 k-points, spin-polarised): 11 s on 16 vCPUs (AMD EPYC).", "r²SCAN single point with electric field gradients (6 atoms, 4,500 k-points, spin-polarised): 17 s on 4 vCPUs (AMD EPYC).", "r²SCAN single point (6 atoms, 6,912 k-points, spin-polarised): 8 s on 16 vCPUs (AMD EPYC).", "Together these used 6.2 vCPU-minutes."]}}